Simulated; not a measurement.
{"formula": "AlVO4", "space_group": "Cmcm", "property": "large polarons", "method": {"name": "r²SCAN, by Fröhlich's model and Feynman's solution of it, from the band masses, the Born charges and the vibrations at Γ", "program": "dft", "known_error": "In our tests on six simple semiconductors and halides, the electrons' coupling lay within 20% of the value that follows from measurements in five (listed by Devreese, arXiv:cond-mat/0004497) and was half of it in CuCl (whose measured phonon we took from memory), and holes, edges of d or f bands and compounds of Pb, Bi or Po weren't tested."}, "notes": ["Masses are in electron masses, at the polar phonons' energy from each band edge, and α is the Fröhlich coupling. The model leaves out short-range forces, which can trap a carrier whatever its α.", "Here k is in the reciprocal vectors of the cell that is given.", "The remaining notes are on the crystal's structure and ground state.", "In our tests on thirteen oxides of pentavalent V, the gap in r²SCAN was from 13% narrower than the measured one to 30% wider, and more often wider."], "caution": "The crystal's structure or ground state is in some doubt; see the notes after the results.", "structure": {"cell": {"a": 5.497, "b": 8.067, "c": 5.822}, "sites": [["Al", "4a", 0, 0, 0], ["V", "4c", 0, 0.3578, 0.25], ["O", "8f", 0, 0.2334, 0.0257], ["O", "8g", 0.2286, 0.9807, 0.25]], "relaxed_in": "r²SCAN", "starting_structure": "a calculated one from the Alexandria database"}, "values": {"electron_frohlich_coupling": null, "electron_polaron_binding_meV": null, "electron_polaron_mass_m_e": null, "hole_frohlich_coupling": 2.67, "hole_polaron_binding_meV": 254, "hole_polaron_mass_m_e": 3.6, "mean_longitudinal_polar_phonon_meV": 92}, "ground_state": {"method": "r²SCAN", "program": "dft", "energy_above_hull_meV_per_atom": 21, "magnetic_order": "none"}, "notes_on_the_results": {"notes": ["ε∞ is 3.85 and ε₀ is 9.13, and 1/ε∞ − 1/ε₀, as a mean over directions, is 0.149. The longitudinal polar modes that screen most lie between 69 and 129 meV.", "Electrons, at Γ: the conductivity mass is 2.8, and α uses ⟨√m⟩² = 2.9, over 2 bands. Summed over the polar modes, α is 3.13, and with a mean phonon of 92 meV the length √(ħ/2mω) is 3.8 Å. The polaron is bound by 300 meV, and its mass is 5.8. The bands' mixing, which is left out, would make the polaron heavier. By direction and band, the masses run from about 1.5 to 6.1 or more, so one mass stands for them only roughly. So heavy a carrier, with so short a length, may really be a small polaron, which this model doesn't describe. None of these numbers for the electrons counts as a value, since in r²SCAN another valley at a point near k = (0.08, 1, 0), or a flat stretch of the band, lies within 0.05 eV of their edge, and the model leaves that out.", "Holes, at Γ: the conductivity mass is 2.0, and α uses ⟨√m⟩² = 2.1. Summed over the polar modes, α is 2.67, and with a mean phonon of 92 meV the length √(ħ/2mω) is 4.4 Å. The polaron is bound by 254 meV, and its mass is 3.6. So heavy a carrier, with so short a length, may really be a small polaron, which this model doesn't describe. Another valley at the zone-boundary point k = (0, 1, 0), 0.15 eV further from the gap, is left out.", "The remaining notes are on the crystal's structure and ground state.", "The crystal lies 21 meV per atom above another structure of this formula, one from the Materials Project in space group P-1."]}, "run_times": {"this_property": ["r²SCAN DFPT Γ-point phonons, permittivity and Born charges with their ground state (12 atoms, 72 k-points, further k-points of its own for the field's response): 15 s on 16 vCPUs (Intel Xeon).", "r²SCAN single point with band energies, 5 runs (12 atoms, 72 k-points): from 5 s (bands at 7 k-points) to 9 s (bands at 56 k-points) on 4 vCPUs (Intel Xeon), summing to 31 s.", "Together these used 6.1 vCPU-minutes."]}}